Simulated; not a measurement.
{"guest": "Sc", "face": "Al₃Ti(110)", "about": "Sc in place of Ti, from the face inwards. That bears on whether it gathers at the face of a growing film of Al3Ti, or is buried in it. The face was cut from the crystal with a = 3.83, c = 8.61 Å, with Al outermost.", "method": "Plane-wave PAW DFT in VASP 6.6.1, with its usual datasets at 450 eV. rev-vdW-DF2 made the structures, from the proposals of the learned potential PET-MAD. RPBE, BEEF-vdW and r²SCAN+rVV10 are single points on those, with all lengths scaled to each one's own lattice. The face is an ideal one, in a small cell with no other defect, and energies are electronic unless they say otherwise. The slab is Al42Ti12, 10.8 Å thick with its lowest 18 atoms held, in a cell of 0.70 nm² by 24.3 Å. Its k-mesh is 3×3 for structures and 4×4 shifted for energies, which are extrapolated from a Gaussian smearing of 0.2 eV, and have a dipole correction. The slab's runs have no spin, and each state was tested for a magnet from one start in rev-vdW-DF2. Against rev-vdW-DF2's, lengths are +1.0% in RPBE, +0.1% in BEEF-vdW, -0.4% in r²SCAN+rVV10. The guest is counted from solid Sc, and the atom that it replaces from solid Ti, which needn't be in equilibrium with this compound.", "search": "One Ti atom was replaced in each of 2 of its planes. At each site, PET-MAD relaxed 32 starts up to 1.5 Å off the site, and DFT the lowest one or two that stayed within 2.4 Å of it and left the other atoms on theirs. Any structure in which whole planes of the film had slid was set aside, even if lower, since these values are for the unfaulted film. The guest may be lower between the atoms, on top of the face, or where a neighbour has filled the site, none of which is sought here, and nor is any barrier.", "known_errors": ["Our check against measurements, mostly quoted ones, had only lone atoms in pure metals, with no halogen and only two on a lattice site. It added the interstitials' zero-point energies. For the deepest H's energy against the enthalpy of solution in the bulk, in 14 cases (H), rev-vdW-DF2 was off by a mean 0.11 eV (24% of their mean size), and by 21% in the changes between them, which met our mark. The first figure is 42% in RPBE, 52% in BEEF-vdW and 23% in r²SCAN+rVV10. For the face's state against the deepest, beside the enthalpy of segregation, in 15 cases (C, S, Si and H), rev-vdW-DF2 was off by a mean 0.29 eV (23% of their mean size), and by 56% in the changes between them, which missed our mark. The first figure is 25% in RPBE, 25% in BEEF-vdW and 30% in r²SCAN+rVV10. Those on a lattice site were off by 0.70 eV (50%) and 0.75 eV (79%), against measurements that we had marked beforehand as weak.", "In random samples, the differences between a case's states and tops moved by a mean 0.01 eV (1% of their mean size) and at most 0.10 eV, in 174 cases, with two more k-points each way in rev-vdW-DF2. Lone atoms' formation energies then moved by a mean 0.01 eV (1% of their mean size) and at most 0.14 eV, in 171 cases. The Bader charges' grid wasn't tested.", "Our DFT code, a second code with its own datasets, differed on the energies between states and tops by a mean 0.02 eV (1% of their mean size) and at most 0.14 eV, in 122 cases, and in r²SCAN+rVV10 by a mean 0.02 eV (1% of their mean size) and at most 0.15 eV, in 122 cases. It didn't repeat the formation energies.", "On lattice sites, a larger slab moved those differences in rev-vdW-DF2 by a mean 0.11 eV (13% of their mean size) and at most 0.53 eV, in 18 cases, and the formation energies by a mean 0.09 eV (5% of their mean size) and at most 0.59 eV, in 20 cases.", "Between the atoms, a larger slab moved those differences in rev-vdW-DF2 by a mean 0.08 eV (4% of their mean size) and at most 0.37 eV, in 9 cases, and the formation energies by a mean 0.05 eV (4% of their mean size) and at most 0.20 eV, in 9 cases.", "With three times the starts, on the same potential, 1 of 119 states and 1 of 15 tops were new or over 0.05 eV lower."], "sites": [{"site_under_the_outermost_atoms_Å": 1.3, "the_guest_lies": "in the site", "formation_energy_eV": {"rev-vdW-DF2": 0.12, "RPBE": 0.2, "BEEF-vdW": 0.18, "r²SCAN+rVV10": 0.26, "range": "0.14 eV, 74% of their mean size", "signs": "agree"}, "energy_over_that_at_4.0_Å_eV": {"rev-vdW-DF2": -0.02, "RPBE": -0.01, "BEEF-vdW": -0.02, "r²SCAN+rVV10": -0.01, "range": "0.01 eV, of values near zero", "signs": "too near zero to tell"}, "in_rev-vdW-DF2": {"move_off_the_site_Å": 0.16, "height_over_the_clean_face's_outermost_atoms_Å": -1.09, "nearest_neighbours_Å": {"Al": [2.75, 2.75, 2.85, 2.89, 2.89, 2.89, 2.89, 3.0, 3.0, 3.0, 3.0]}, "bader_charge_e": 1.14, "largest_move_of_a_film_atom_Å": 0.13, "it_and_its_neighbours_Å": "Sc 0.00 0.00 -1.09; Al 2.43 1.29 -1.07; Al -2.43 -1.29 -1.07; Al 0.00 0.00 -3.94; Al -0.17 -2.65 0.06; Al 0.17 2.65 0.06; Al 2.28 -1.35 0.06; Al -2.28 1.35 0.06; Al -2.22 1.27 -2.65; Al 0.20 2.55 -2.65; Al 2.22 -1.27 -2.65; Al -0.20 -2.55 -2.65"}}, {"site_under_the_outermost_atoms_Å": 4.0, "the_guest_lies": "in the site", "formation_energy_eV": {"rev-vdW-DF2": 0.14, "RPBE": 0.21, "BEEF-vdW": 0.21, "r²SCAN+rVV10": 0.27, "range": "0.13 eV, 63% of their mean size", "signs": "agree"}, "in_rev-vdW-DF2": {"move_off_the_site_Å": 0.07, "height_over_the_clean_face's_outermost_atoms_Å": -3.95, "nearest_neighbours_Å": {"Al": [2.76, 2.76, 2.79, 2.91, 2.91, 2.91, 2.91, 2.93, 2.93, 2.93, 2.93, 3.02]}, "bader_charge_e": 1.12, "largest_move_of_a_film_atom_Å": 0.18, "it_and_its_neighbours_Å": "Sc 0.00 0.00 -3.95; Al 2.44 1.29 -3.94; Al -2.44 -1.29 -3.94; Al 0.00 0.00 -6.74; Al 2.24 -1.29 -2.61; Al 0.19 2.58 -2.61; Al -0.19 -2.58 -2.61; Al -2.24 1.29 -2.61; Al -2.22 1.28 -5.36; Al -0.20 -2.56 -5.36; Al 0.20 2.56 -5.36; Al 2.23 -1.28 -5.36; Al 0.00 0.00 -0.93"}}], "run_times": ["rev-vdW-DF2 single points on a crystal at several volumes in VASP, 3 runs (2 to 4 atoms): 442 to 546 s each on 16 vCPUs (AMD EPYC).", "RPBE single points on a crystal at several volumes in VASP, 3 runs (2 to 4 atoms): 56 to 63 s each on 16 vCPUs (AMD EPYC).", "BEEF-vdW single points on a crystal at several volumes in VASP, 3 runs (2 to 4 atoms): 542 to 589 s each on 16 vCPUs (AMD EPYC).", "r²SCAN+rVV10 single points on a crystal at several volumes in VASP, 3 runs (2 to 4 atoms): 160 to 242 s each on 16 vCPUs (AMD EPYC).", "a search with the learned potential PET-MAD, 3 runs (54 atoms): 29 to 40 s each on 16 vCPUs (AMD EPYC, Intel Xeon).", "rev-vdW-DF2 relaxation of a slab in VASP, with the learned potential PET-MAD choosing the steps, 4 runs (54 atoms): 550 to 758 s each on 16 vCPUs (AMD EPYC, Intel Xeon).", "rev-vdW-DF2 single point on a slab in VASP, with Bader's charges by critic2, 3 runs (54 atoms): 362 to 1,061 s each on 16 vCPUs (AMD EPYC, Intel Xeon).", "RPBE, BEEF-vdW and r²SCAN+rVV10 single points on a slab in VASP, 3 runs (54 atoms): 1,998 to 2,691 s each on 16 vCPUs (AMD EPYC, Intel Xeon).", "rev-vdW-DF2 test for spin in VASP, 3 runs (54 atoms): 953 to 3,869 s each on 16 vCPUs (AMD EPYC)."]}